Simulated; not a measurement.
{"defect": "a vacancy of O", "place": "5.8 Å into the amorphous SiO₂ from interface 2, the N face, (000-1), of Al₀.₂₅Ga₀.₇₅N under SiO₂", "stack": "SiO₂ on the polar faces of Al₀.₂₅Ga₀.₇₅N", "series": ["the O vacancy in a stack of SiO₂ on the polar faces of Al₀.₂₅Ga₀.₇₅N, by its depth at interface 2, the N face, (000-1), of Al₀.₂₅Ga₀.₇₅N under SiO₂"], "model": "The clean cell has 266 atoms and is 11.5 × 11.5 Å in the plane. It repeats 12 Å of Al₀.₂₅Ga₀.₇₅N and 13 Å of amorphous SiO₂, with no vacuum. In the plane the Al₀.₂₅Ga₀.₇₅N has r²SCAN's lattice constant of GaN (a = 3.184 Å). About a quarter of each plane's cations are Al, at random, but its band edges are an ordered alloy's. The film is one small, fully bonded network of about 2.3 g/cm³, which stands in for the glass. Interface 1 has nine Ga–O and three Al–O bonds to the film. Interface 2 has seven N–Si and four N–Ga bonds to the film, with four Ga atoms in the film beside it. Both faces' bonding was chosen by counting electrons, to fill every bond and to offset the crystal's polarisation. The cell has one threefold Al atom and three threefold O atoms. The cell began with the bonds of a model of SiO₂ on the polar faces of GaN. That is one of 48 networks that were annealed by switching bonds under a model of springs, with six H atoms on chosen sorts of site. The learned potential PET-MAD relaxed the lowest, and r²SCAN chose among eight for a low energy, a clean gap, a small field in the channel and a usual density. The cell was aged until 47 anneals and pushes with PET-MAD proposed nothing that r²SCAN put 0.01 eV lower. r²SCAN then relaxed its atoms and its period. A real interface has many local structures, and this is only one.", "method": "Plane-wave PAW DFT in our DFT code, with waves that fade out about a cutoff of 510 eV and end at 561, the one k-point (¼, ¼, ¼) and 0.01 eV of Gaussian smearing. The meta-GGA r²SCAN and the screened hybrid HSE06 each relaxed all the atoms, at a fixed lattice. The learned potential PET-MAD, which knows no charge, relaxed 48 starts near this site and proposed 14 forms. Rough neutral single points, and then the relaxed states' orbitals, suggested which charges could be stable with the Fermi level between about -0.8 and 5.3 eV on HSE06's scale below. No charge past ±4 was tried, nor past ±2 in a cell that differs from the clean one only by an O atom or an added H. r²SCAN relaxed the likeliest forms, and some that were built by rule, with the charge +2, +1 or 0. In each charge that it held, it also relaxed any new form among the lowest two that another learned potential found from those forms and 32 or more distortions. That search had two rounds, whose starts and forms are counted together, repeats included. The second had more and other distortions, and handed up to twice as many forms to r²SCAN. HSE06 relaxed the lowest of them and further starts, with the charge +2, +1 or 0. Each charge's lowest state was then solved again, in every functional, with a free spin and a search for lower electronic states. A charge counts only if it stays at the defect. Its periodic images are removed by this study's own solution of Komsa and Pasquarello's model, with a Gaussian charge and a fitted dipole between layers of calculated permittivity, lined up at the far atoms. As a check, HSE06 relaxed each state again in a cell of twice the area, without that search. A layer's band edges are calculated apart, in the same functional on a k-mesh, and lined up by the potential at its inner atoms. They are the bulk material's, and lack a thin layer's confinement, though a monolayer's are those of the lone sheet. A crystal's have r²SCAN's shift from spin–orbit coupling, which nothing else has, and a glass's lie in the tails of its bands. No energy has vibrations or temperature.", "known_errors": "Against 10 measured levels of dangling bonds at Si and SiC under SiO₂, HSE06 was 0.58 eV off on average (28% of the gap). That failed our check, as it did no better between like cases than predicting no change. On Si its +1/0 levels were on average 0.31 eV too low (28%), and its 0/−1 levels 0.13 eV too high (12%). On SiC those of a C adatom over a second-layer C, which may not be the measured centre, were 2.01 eV too high (62%). On the hollow site, which was tried afterwards, its +1/0 level was 0.43 eV too low (13%), and its 0/−1 level 0.92 eV too high (28%). Against 46 measured levels of main-group defects in bulk crystals, placed in the middle of such stacks' channels, HSE06 gave a value for 43, and was 0.13 eV off on average (7% of the gap). That missed our marks, but beat predicting no change between like cases. Against 24 measured levels of transition metals placed likewise, HSE06 was 0.18 eV off on average (13% of the gap). That passed our check. Against 9 measured levels in insulators, which are less surely assigned, HSE06 gave a value for 7, and was 0.54 eV off on average (8% of the insulator's calculated gap), mostly too low. That missed our marks, but beat predicting no change between like cases. Against 36 measured valence offsets at insulators, HSE06 was 0.73 eV off on average (36% of their size), mostly too low. That missed our marks, but beat predicting no change between like cases. HSE06's isotropic hyperfine couplings were a median of 22% from 9 measured ones. That missed our marks, but beat predicting no change between like cases. This stack's HSE06 barrier for holes from Al₀.₂₅Ga₀.₇₅N into amorphous SiO₂, at its (0001) face, is 2.27 eV (70%) under one laboratory's measurement. A 4×4 k-mesh moved r²SCAN's formation energies of seven defects by up to 0.03 eV (about 1%) in a stack on Si that is 12 Å wide, and a Si vacancy's by 0.18 eV (about 5%) in one of 11 Å. The search for forms had one round unless the method says two, and it can miss a lower one, above all in a glass. After one round, a harder search put some charge over 0.1 eV lower in r²SCAN in 18 of 70 random defects, by 0.55 eV on average (19% of those formation energies) and up to 1.3. After two, a third round did so in 8 of 50 others, by 0.47 eV on average (23% of those formation energies) and up to 1.0. A state with fewer than two unpaired electrons had our DFT code's light search for lower electronic states, and its standard one lowered none of 180 such states. In 139 defects, VASP's r²SCAN levels on the same structures differed by 0.02 eV on average (0.8% of the first layer's HSE06 gap).", "notes": ["In r²SCAN charge +2 lies 4.94 eV lower, by its relaxation alone, once the defect has moved to a site nearby, which isn't counted here.", "In r²SCAN charge +1 lies 1.32 eV lower, by its relaxation alone, once the defect has moved to a site nearby, which isn't counted here.", "A cell of twice the area moves HSE06's energy of charge +2 by -0.18 eV, so the values aren't converged to better than that.", "The defect may have further levels in its own layer's wider gap, since a charge whose orbital lies in the bands of Al₀.₂₅Ga₀.₇₅N can't be kept on it here."], "conventions": "Edges, levels and orbitals count from each functional's own valence edge of Al₀.₂₅Ga₀.₇₅N, where that layer comes nearest to the defect. A formation energy has the Fermi level there, and exchanges atoms with O₂ molecules. Atoms keep their numbers in the clean stack. The near atoms' places count from the defect's centre, with z across the layers. Each is at its periodic image nearest that, so a bond may cross the cell's edge. An IAO charge is an atom's charge in our DFT code's intrinsic atomic orbitals. A distortion includes any shift of whole layers against each other, which so small a cell can exaggerate.", "the_site_in_the_clean_stack_in_HSE06": {"atoms": [{"atom": "O231", "bonds_angstrom": ["Si 1.590", "Si 1.596"], "bond_angles_degrees": [159.0], "iao_charge": -0.92}], "distances_between_its_neighbours_angstrom": [3.13]}, "band_edges_eV": {"HSE06": {"Al₀.₂₅Ga₀.₇₅N": {"valence": 0.0, "conduction": 3.72}, "amorphous SiO₂": {"valence": -0.83, "conduction": 6.64}}, "HISS": {"Al₀.₂₅Ga₀.₇₅N": {"valence": 0.0, "conduction": 4.6}, "amorphous SiO₂": {"valence": -1.07, "conduction": 7.47}}, "TASK": {"Al₀.₂₅Ga₀.₇₅N": {"valence": 0.0, "conduction": 3.68}, "amorphous SiO₂": {"valence": -0.68, "conduction": 7.82}}, "r²SCAN": {"Al₀.₂₅Ga₀.₇₅N": {"valence": 0.0, "conduction": 2.9}, "amorphous SiO₂": {"valence": -0.57, "conduction": 5.79}}, "G₀W₀ from HSE06, in the bulk crystal, on HSE06's scale, with no like correction to the defect's levels": {"known_error": "G₀W₀'s edges aren't shown to be better than the hybrids'. It has no vertex terms or vibrations, its gap of Si is 1.41 eV, or 26% over the 1.12 measured at room temperature, and a start from r²SCAN made seven crystals' gaps 6 to 15% narrower.", "Al₀.₂₅Ga₀.₇₅N": {"valence": -0.83, "conduction": 3.65}}}, "lowest held charges as the Fermi level rises through the gap of Al₀.₂₅Ga₀.₇₅N": {"HSE06": ["+2", "0"], "HISS": ["+2", "0"], "TASK": ["+2", "+1", "0"], "r²SCAN": ["+2", "+1", "0"]}, "charge_transition_levels": [{"charges": "+2/+1", "eV": {"HSE06": 1.36, "HISS": 1.84, "TASK": 0.49, "r²SCAN": 0.66}, "against Al₀.₂₅Ga₀.₇₅N": {"in the gap": ["HSE06", "HISS", "TASK", "r²SCAN"]}, "in_HSE06": {"both_charges_can_be_the_lowest": false, "mass_weighted_distortion_angstrom_root_u": 12.3, "note": "The two charges differ in their bonds, so the distortion and any relaxation energy include that rebonding, which may have a barrier.", "from the edges of Al₀.₂₅Ga₀.₇₅N, eV": {"over_valence": 1.36, "under_conduction": 2.36}, "from the edges of amorphous SiO₂, eV": {"over_valence": 2.19, "under_conduction": 5.29}, "eV in a cell of twice the area": 1.52}}, {"charges": "+2/0", "eV": {"HSE06": 1.27, "HISS": 1.72, "TASK": 0.67, "r²SCAN": 0.68}, "against Al₀.₂₅Ga₀.₇₅N": {"in the gap": ["HSE06", "HISS", "TASK", "r²SCAN"]}, "in_HSE06": {"both_charges_can_be_the_lowest": true, "mass_weighted_distortion_angstrom_root_u": 13.7, "note": "The two charges differ in their bonds, so the distortion and any relaxation energy include that rebonding, which may have a barrier.", "from the edges of Al₀.₂₅Ga₀.₇₅N, eV": {"over_valence": 1.27, "under_conduction": 2.45}, "from the edges of amorphous SiO₂, eV": {"over_valence": 2.1, "under_conduction": 5.37}, "eV in a cell of twice the area": 1.29}}, {"charges": "+1/0", "eV": {"HSE06": 1.18, "HISS": 1.6, "TASK": 0.86, "r²SCAN": 0.71}, "against Al₀.₂₅Ga₀.₇₅N": {"in the gap": ["HSE06", "HISS", "TASK", "r²SCAN"]}, "in_HSE06": {"both_charges_can_be_the_lowest": false, "mass_weighted_distortion_angstrom_root_u": 11.7, "note": "The two charges differ in their bonds, so the distortion and any relaxation energy include that rebonding, which may have a barrier.", "from the edges of Al₀.₂₅Ga₀.₇₅N, eV": {"over_valence": 1.18, "under_conduction": 2.54}, "from the edges of amorphous SiO₂, eV": {"over_valence": 2.01, "under_conduction": 5.46}, "at the fixed atoms of charge +1": {"vertical_level_eV": 4.29, "relaxation_energy_eV": 3.11}, "eV in a cell of twice the area": 1.07}}], "U = E(q+1) + E(q−1) − 2E(q), in eV, by q": {"+1": {"HSE06": -0.18, "HISS": -0.24, "TASK": 0.36, "r²SCAN": 0.05}}, "charge_states": [{"charge": "+2", "formation_energy_eV": {"HSE06": 2.72, "HISS": 2.21, "r²SCAN": 4.06}, "in_HSE06": {"net_spin_moment_mu_B": 0, "atoms": [{"atom": "Si194", "bonds_angstrom": {"O230": 1.542, "O211": 1.565, "O217": 1.578}, "bond_angles_degrees": [116.3, 119.5, 124.1], "iao_charge": 1.91, "iao_charge_in_the_clean_stack": 1.85}, {"atom": "Si190", "bonds_angstrom": {"O264": 1.587, "O234": 1.598, "O236": 1.608, "O224": 1.914}, "bond_angles_degrees": [96.9, 98.7, 109.2, 111.0, 119.8, 121.0], "iao_charge": 1.82, "iao_charge_in_the_clean_stack": 1.85}, {"atom": "Ga142", "bonds_angstrom": {"N135": 1.893, "N121": 1.895, "N126": 1.903}, "bond_angles_degrees": [113.8, 116.5, 118.5], "iao_charge": 0.99, "iao_charge_in_the_clean_stack": 0.99}, {"atom": "O154", "bonds_angstrom": {"Si178": 1.611, "Al144": 1.829}, "bond_angles_degrees": [131.4], "iao_charge": -0.91, "iao_charge_in_the_clean_stack": -0.86}], "distances_across_the_defect_angstrom": {"Si194–Si190": 4.74}, "new_bonds_angstrom": {"Si190–O224": 1.91}, "broken_bonds_angstrom": {"Ga142–O154": 2.74}, "largest_move_of_a_host_atom_angstrom": {"within 5 Å": 1.07, "beyond": 0.47}, "localised_orbitals": [{"eV": 3.81, "spin": "both", "filling": 0.0, "share_on_the_near_atoms": 0.8, "largest_shares": {"Si194": 0.38, "O230": 0.11, "O217": 0.1, "O211": 0.09}}, {"eV": 4.75, "spin": "both", "filling": 0.0, "share_on_the_near_atoms": 0.74, "largest_shares": {"Si194": 0.4, "O230": 0.1, "O211": 0.1, "O217": 0.08}}], "included_correction_for_periodic_images_eV": 0.78, "near_atoms_angstrom": {"Si194": [2.12, 0.25, -0.5], "O264": [-1.5, -0.72, -1.7], "O217": [2.2, -0.57, 0.84], "O230": [1.68, 1.72, -0.47], "Si190": [-2.56, -0.54, -0.53], "O234": [-2.63, 1.0, -0.1], "O236": [-2.36, -1.67, 0.6], "O158": [-1.09, -0.19, 2.92], "O211": [2.53, -0.52, -1.81], "Si181": [-1.0, -0.5, -3.27], "O265": [0.58, -0.83, -3.53], "Si187": [3.46, -1.66, 0.84], "Si195": [2.07, 3.16, -1.23], "Si186": [-1.62, 1.22, 3.44], "O245": [-1.35, 1.01, -3.64], "Si202": [-3.41, 1.93, 1.02], "Si207": [3.23, -2.03, -1.99], "O224": [-4.43, -0.84, -0.83], "Si178": [-3.24, -2.22, -4.46], "O154": [-3.43, -1.69, -5.97], "Al144": [-2.5, -2.05, -7.5], "N135": [4.29, -1.83, -8.17], "N121": [-4.94, 0.48, -8.21], "Ga142": [-5.39, -1.33, -7.85], "N126": [-4.12, -2.68, -8.28]}}, "change of HSE06's formation energy in a cell of twice the area, eV": -0.18}, {"charge": "+1", "formation_energy_eV": {"HSE06": 4.07, "HISS": 4.05, "r²SCAN": 4.72}, "in_HSE06": {"net_spin_moment_mu_B": 1, "atoms": [{"atom": "Si194", "bonds_angstrom": {"O230": 1.587, "O211": 1.605, "O217": 1.619, "O264": 1.804}, "bond_angles_degrees": [105.9, 106.5, 107.2, 109.9, 113.2, 114.2], "iao_charge": 1.82, "iao_charge_in_the_clean_stack": 1.85}, {"atom": "Si190", "bonds_angstrom": {"O234": 1.609, "O236": 1.618, "O264": 1.878}, "bond_angles_degrees": [107.9, 114.0, 116.8], "iao_charge": 1.4, "iao_charge_in_the_clean_stack": 1.85}, {"atom": "Ga142", "bonds_angstrom": {"N135": 1.883, "N121": 1.891, "N126": 1.903}, "bond_angles_degrees": [115.8, 117.8, 119.1], "iao_charge": 0.99, "iao_charge_in_the_clean_stack": 0.99}, {"atom": "O154", "bonds_angstrom": {"Si178": 1.623, "Al144": 1.787}, "bond_angles_degrees": [150.5], "iao_charge": -0.92, "iao_charge_in_the_clean_stack": -0.86}], "distances_across_the_defect_angstrom": {"Si194–Si190": 3.41}, "new_bonds_angstrom": {"Si194–O264": 1.8}, "broken_bonds_angstrom": {"Ga142–O154": 3.32}, "largest_move_of_a_host_atom_angstrom": {"within 5 Å": 1.4, "beyond": 0.9}, "hirshfeld_spins": {"Si190": 0.58}, "hyperfine_couplings_MHz": [{"atom": "Si190", "isotope": "Si-29", "isotropic": -1397.1, "principal_values": [-1503.1, -1344.4, -1343.9]}, {"atom": "O264", "isotope": "O-17", "isotropic": -151.3, "principal_values": [-170.4, -142.2, -141.3]}, {"atom": "O234", "isotope": "O-17", "isotropic": -76.2, "principal_values": [-101.3, -63.9, -63.3]}, {"atom": "O236", "isotope": "O-17", "isotropic": -71.9, "principal_values": [-98.0, -59.4, -58.4]}], "localised_orbitals": [{"eV": 0.73, "spin": "up", "filling": 1.0, "share_on_the_near_atoms": 0.87, "largest_shares": {"Si190": 0.52, "O234": 0.1, "O236": 0.1, "O264": 0.08}}, {"eV": 3.86, "spin": "down", "filling": 0.0, "share_on_the_near_atoms": 0.83, "largest_shares": {"Si190": 0.47, "O264": 0.09, "O236": 0.08, "O234": 0.07}}], "included_correction_for_periodic_images_eV": 0.16, "near_atoms_angstrom": {"O264": [-0.34, -0.38, -1.31], "Si194": [1.36, -0.11, -0.77], "O217": [1.74, -0.87, 0.61], "Si190": [-2.03, -0.42, -0.49], "O230": [1.53, 1.46, -0.58], "O234": [-2.38, 1.08, -0.02], "O236": [-2.2, -1.59, 0.61], "O211": [2.32, -0.72, -1.89], "O158": [-1.1, -0.14, 2.89], "Si181": [-0.74, -0.46, -3.1], "Si187": [3.2, -1.62, 0.78], "Si195": [2.02, 2.87, -1.23], "O265": [0.68, -0.88, -3.69], "O245": [-1.26, 0.98, -3.55], "Si186": [-1.69, 1.24, 3.43], "Si202": [-3.46, 1.88, 0.97], "Si207": [3.08, -2.16, -2.06], "Si178": [-3.1, -2.2, -4.17], "O154": [-2.96, -1.74, -5.71], "Al144": [-2.42, -2.05, -7.39], "N135": [4.28, -1.83, -8.2], "N126": [-4.1, -2.65, -8.16], "N121": [-4.93, 0.49, -8.22], "Ga142": [-5.42, -1.3, -7.89]}}, "change of HSE06's formation energy in a cell of twice the area, eV": -0.01, "higher_forms_without_the_electronic_search": {"r²SCAN": [{"eV_higher": 0.71, "net_spin_moment_mu_B": 1, "new_bonds_angstrom": {"Si190–O224": 1.88}}]}}, {"charge": "0", "formation_energy_eV": {"HSE06": 5.25, "HISS": 5.65, "r²SCAN": 5.43}, "in_HSE06": {"net_spin_moment_mu_B": 0, "atoms": [{"atom": "Si194", "bonds_angstrom": {"O230": 1.629, "O217": 1.639, "O211": 1.663, "Si190": 2.446}, "bond_angles_degrees": [104.0, 105.6, 109.4, 109.7, 111.7, 116.0], "iao_charge": 1.39, "iao_charge_in_the_clean_stack": 1.85}, {"atom": "Si190", "bonds_angstrom": {"O264": 1.621, "O234": 1.65, "O236": 1.658, "Si194": 2.446}, "bond_angles_degrees": [91.8, 105.4, 106.1, 111.1, 115.9, 122.5], "iao_charge": 1.41, "iao_charge_in_the_clean_stack": 1.85}, {"atom": "Ga142", "bonds_angstrom": {"N121": 1.903, "N135": 1.904, "N126": 1.91}, "bond_angles_degrees": [112.7, 115.4, 117.7], "iao_charge": 0.99, "iao_charge_in_the_clean_stack": 0.99}, {"atom": "O154", "bonds_angstrom": {"Si178": 1.647, "Al144": 1.819}, "bond_angles_degrees": [135.4], "iao_charge": -0.91, "iao_charge_in_the_clean_stack": -0.86}], "distances_across_the_defect_angstrom": {"Si194–Si190": 2.45}, "new_bonds_angstrom": {"Si190–Si194": 2.45}, "broken_bonds_angstrom": {"Ga142–O154": 2.69}, "largest_move_of_a_host_atom_angstrom": {"within 5 Å": 0.47, "beyond": 0.34}, "localised_orbitals": [{"eV": 0.17, "spin": "both", "filling": 1.0, "share_on_the_near_atoms": 0.91, "largest_shares": {"Si194": 0.24, "Si190": 0.23, "O264": 0.15, "O230": 0.07}}], "included_correction_for_periodic_images_eV": 0.0, "near_atoms_angstrom": {"Si190": [-1.11, -0.36, -0.05], "Si194": [1.31, -0.04, -0.13], "O264": [-1.18, -0.67, -1.64], "O234": [-2.01, 1.01, 0.17], "O230": [1.65, 1.54, -0.3], "O217": [2.16, -0.65, 1.14], "O236": [-1.82, -1.66, 0.71], "O211": [1.99, -0.79, -1.45], "O158": [-1.04, -0.12, 2.92], "Si181": [-0.97, -0.51, -3.21], "Si195": [2.04, 2.89, -1.08], "O265": [0.56, -0.9, -3.65], "Si202": [-3.16, 1.9, 0.93], "Si187": [3.51, -1.53, 1.02], "Si207": [2.95, -2.06, -1.78], "O245": [-1.33, 0.99, -3.66], "Si186": [-1.64, 1.25, 3.47], "Si178": [-3.36, -2.21, -4.37], "O154": [-3.46, -1.73, -5.95], "Al144": [-2.51, -2.05, -7.46], "N135": [4.3, -1.82, -8.15], "Ga142": [-5.38, -1.32, -7.79], "N121": [-4.93, 0.48, -8.2], "N126": [-4.13, -2.68, -8.28]}}, "change of HSE06's formation energy in a cell of twice the area, eV": -0.12, "higher_forms_without_the_electronic_search": {"r²SCAN": [{"eV_higher": 3.37, "net_spin_moment_mu_B": 0, "new_bonds_angstrom": {"Si190–O224": 1.99}}]}}], "to_add_to_HSE06's_formation_energies_eV": {"with O from amorphous SiO₂ that is in equilibrium with the element Si": -4.29}, "agreement_of_the_functionals": {"formation_energies_of_one_sign": "3 of 3"}, "run_times": ["r²SCAN relaxation in our DFT code, 21 runs (265 to 266 atoms): 43 to 1,247 s each on 16 vCPUs (AMD EPYC, Intel Xeon).", "search of the defect's forms with the learned potential PET-MAD, 2 runs (265 atoms): 186 to 381 s each on 16 vCPUs (AMD EPYC).", "r²SCAN single point with a search for lower states in our DFT code, 5 runs (265 to 266 atoms): 146 to 344 s each on 16 vCPUs (AMD EPYC, Intel Xeon).", "r²SCAN rough single points on the proposed forms in our DFT code, 4 runs (265 atoms): 114 to 275 s each on 16 vCPUs (AMD EPYC, Intel Xeon).", "relaxations with a learned potential, and not DFT, 6 runs (265 atoms): 8 to 14 s each on one shared H100.", "HSE06 relaxation in our DFT code, 4 runs (266 to 531 atoms): 25 to 92 s each on one H100.", "HSE06 single point with a search for lower states in our DFT code (266 atoms): 35 s on one H200.", "HSE06 relaxation in our DFT code, 2 runs (265 atoms): 362 to 858 s each on 16 vCPUs (AMD EPYC, Intel Xeon).", "HSE06 relaxation in our DFT code (265 atoms): 1,407 s on 32 vCPUs (Intel Xeon).", "HSE06 single point with a search for lower states in our DFT code, 7 runs (265 atoms): 665 to 2,413 s each on 32 vCPUs (AMD EPYC, Intel Xeon).", "HISS single point with a search for lower states in our DFT code, 3 runs (265 atoms): 930 to 1,327 s each on 32 vCPUs (Intel Xeon).", "HISS single point with a search for lower states in our DFT code (266 atoms): 73 s on one H100.", "TASK single point with a search for lower states in our DFT code, 4 runs (265 to 266 atoms): 122 to 522 s each on 16 vCPUs (AMD EPYC, Intel Xeon).", "HSE06 relaxation in our DFT code (532 atoms): 41 s on one H200."]}